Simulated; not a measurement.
{"formula": "NbMoS4", "space_group": "P-6m2", "property": "orbital make-up of the electronic states", "method": {"name": "r²SCAN+rVV10, with Löwdin's projections of the states", "program": "our DFT code", "known_error": "In our tests on 61 crystals, our DFT code and VASP agreed within 0.05 eV on a centre and 1 point on a share nine times in ten, but another choice of orbitals often changes a share by 10 to 60% of itself, and typically moves a centre by 0.1 eV, or by 0.3 for an early metal's d and 0.7 for a metal's p."}, "notes": ["Our DFT code projects the states on free atoms' orbitals, made orthogonal by Löwdin's method, and our own script averages over energy, so counts and shares are approximate.", "A shell's centre is the mean energy of the middle 80% of its filled states, over all its element's atoms, and its marks are the means around their 10% and 90% points. Its count includes its share of the bonds, so a formally empty shell has one too.", "Energies are from the Fermi level, and states are counted down to −17 eV. A shell may have gaps between its marks, so its centre is a mean and needn't be a level. Weight in a distant band can pull a mark far out, and the centre too.", "Densities of states are of both spins, and are converged to about 5%, except beside narrow peaks and in dips. Those at the Fermi level are averaged over about 0.1 eV, so beside a steep edge they take in its tail.", "The rest of the states lies in shells that aren't named, such as most elements' outer s, or in no orbital, as between the atoms. Most metals' empty p shells aren't projected on, so their neighbours' counts and shares take in part of that weight.", "The remaining notes are on the crystal's structure and ground state.", "r²SCAN+rVV10 can give a metal moments that are too large, or that the real one lacks, and can choose the wrong order."], "caution": "The crystal's structure or ground state is in some doubt; see the notes after the results.", "structure": {"cell": {"a": 3.26, "c": 12.185}, "sites": [["Nb", "1a", 0, 0, 0], ["Mo", "1b", 0, 0, 0.5], ["S", "2h", "1/3", "2/3", 0.13], ["S", "2i", "2/3", "1/3", 0.3748]], "relaxed_in": "r²SCAN+rVV10", "starting_structure": "a calculated one from the Open Quantum Materials Database"}, "values": {"filled_shells": {"Nb 4d": {"electrons_per_atom": 4.0, "centre_eV": null, "lower_mark_eV": null, "upper_mark_eV": -0.6}, "Mo 4d": {"electrons_per_atom": 5.1, "centre_eV": -3.47, "lower_mark_eV": null, "upper_mark_eV": -1.0}, "S 3p": {"electrons_per_atom": 4.3, "centre_eV": -3.45, "lower_mark_eV": -5.7, "upper_mark_eV": -1.4}}, "states_at_the_fermi_level_per_eV_per_atom": 0.15, "mean_states_per_eV_per_atom_in_ranges_from_the_fermi_level": {"−1.5 to 0 eV": 0.45, "−0.3 to 0 eV": 0.13, "0 to 0.3 eV": 0.3, "0 to 1.5 eV": 0.16}, "shares_at_the_fermi_level_percent": {"Nb 4d": 63, "S 3p": 24, "Mo 4d": 8, "the rest": 5}, "states_at_the_fermi_level_per_eV_per_atom_of_its_element": {"Nb 4d": 0.55, "Mo 4d": 0.07, "S 3p": 0.052}}, "ground_state": {"method": "r²SCAN+rVV10", "program": "our DFT code", "energy_above_hull_meV_per_atom": 20, "magnetic_order": "antiferromagnetic"}, "notes_on_the_results": {"notes": ["Part of Nb 4d lies far down, among the s bands, which pull its lower mark down to −9.5 eV, and can pull its centre too, which comes out at −3.35 eV, so neither is given as a value.", "Part of Mo 4d lies far down, among the s bands, which pull its lower mark down to −8.5 eV, so that isn't given as a value.", "Within 1.5 eV of the Fermi level the density of states, per eV and atom and averaged over about 0.1 eV, is highest (0.88) at −1.25 eV. Within 1.5 eV of the Fermi level it is lowest (0.054) at +0.70 eV.", "The remaining notes are on the crystal's structure and ground state.", "Another structure of this formula, one from the Materials Project in space group Pm, lies 7 meV per atom below the crystal.", "In its magnetic order, a distortion shifts atoms by up to 0.01 Å, which is averaged out in the structure that is given.", "The ground state's bands, in r²SCAN+rVV10, touch or overlap only slightly, and that functional can close a real gap."]}, "run_times": {"this_property": ["Our DFT code, r²SCAN+rVV10 single point with density of states (24 atoms, 132 k-points, 720-point k-mesh for the density of states, spin-polarised): 5.2 min on 16 vCPUs (Intel Xeon)."]}}